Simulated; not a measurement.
{"formula": "BaMgO2", "space_group": "P4/nmm", "property": "point defect", "of": {"defect": "K on Ba's site"}, "method": {"name": "r²SCAN supercell at one k-point, searched from several starting structures in PBEsol, relaxed in VASP, given its energies by single points in our DFT code, corrected for its size, and set against HSE06's band edges", "program": "VASP 6.6.1 for the supercells' structures, with our DFT code for their energies, our DFT code for the band edges and the permittivity, and pydefect 0.10.1 for the correction", "known_error": "Twenty-four acceptors' levels were 0.26 eV from measured ones on average, and mostly too deep, and localised holes were up to 0.8 eV too deep; formation energies were 0.5 eV off for Schottky and Frenkel pairs, nearly all in halides, and a like calculation of neutral oxygen vacancies was 0.8 eV off. All those tests but the oxygen vacancies' had VASP's energies for the supercells, and not our DFT code's. The cells weren't relaxed again in our DFT code, which would usually change the energies only slightly."}, "notes": ["Charges from +1 to −1 were calculated, in a supercell of 64 atoms whose images lie 11.1 Å apart. There, at one mean-value k-point, away from Γ, VASP relaxed ten defect structures with PBEsol, and then, with r²SCAN, the best at each charge that the defect held. A relaxation stops, often at its first step in the second functional, once it is predicted to gain under 4 meV more in the first or 8 meV in the second, and that gain is counted. One that runs out of steps may have up to 50 meV left. The size correction (after Kumagai and Oba) uses a static permittivity of 19.3 to 19.4 by axis.", "The remaining notes are on the crystal's structure and ground state.", "The gap in r²SCAN is typically 20 to 30% too narrow, by our tests."], "caution": "Some of these results are doubtful; see the notes after them.", "structure": {"origin_choice": 2, "cell": {"a": 3.935, "c": 7.799}, "sites": [["Ba", "2c", 0.25, 0.25, 0.3227], ["Mg", "2c", 0.25, 0.25, 0.921], ["O", "2a", 0.75, 0.25, 0], ["O", "2c", 0.25, 0.25, 0.6609]], "relaxed_in": "r²SCAN", "starting_structure": "a calculated one from the Alexandria database"}, "values": {"host_band_gap_eV": 4.19, "stable_charges": [0, -1], "further_charges_may_be_stable": true, "transition_levels": [{"charges": "0/-1", "above_valence_band_eV": 0.92, "below_conduction_band_eV": 3.27}], "formation_energy_with_fermi_level_at_valence_band_top_eV": {"+1": null, "0": 0.6, "-1": 1.52}, "formation_energy_with_fermi_level_in_mid_gap_eV": -0.58, "growth_for_these_energies": {"favours_the_defect": "most", "chemical_potentials_from_elements_at_0_K_eV": {"K": -1.2, "Ba": -4.36}, "in_equilibrium_with": ["the phases into which the crystal would decompose, in its place", "solid BaO from the Materials Project", "solid K₂O₂ from the Materials Project"]}, "unpaired_electrons": {"0": 1, "-1": 0}}, "ground_state": {"method": "r²SCAN", "program": "our DFT code", "energy_above_hull_meV_per_atom": 35, "magnetic_order": "none"}, "notes_on_the_results": {"notes": ["Aligned by the mean electrostatic potential, HSE06's valence-band top lies 0.80 eV below r²SCAN's, and its conduction-band bottom 0.25 eV above r²SCAN's, whose gap is 3.14 eV with the supercell's settings. Unless it is said below, a deep level stays put while those edges move, so its depth changes by that edge's shift.", "The formation energies and levels are from single points in our DFT code with r²SCAN, at the same k-point, on the structures that VASP relaxed: the perfect cell's and the defect's at charges of +1 and −1, and also as the trapped hole distorts it. The elements' energies are our DFT code's too, as the chemical potentials are. The structures, the spins, the orbitals that decide which states count and the relaxation that follows a capture are VASP's. So are r²SCAN's own gap and band edges above, and the energy by which the perfect crystal traps a carrier, which therefore compares only roughly with the energies here.", "At the level (0/−1) the hole is localised on a pair of O that were 2.77 Å apart, though it is at the point of spreading. Its energy is taken from the orbital that it empties, in the distorted cell with that orbital filled, since r²SCAN would spread it out, and moves with the valence-band top from r²SCAN to HSE06. It isn't known whether the defect can turn positive, since no starting structure put a second hole into the first one's distortion.", "At a charge of −1, it has 9 O at 2.72 to 3.24 Å and 1 Mg at 3.10 Å, where Ba had 9 O at 2.64 to 3.19 Å and 1 Mg at 3.13 Å. At a charge of 0 the defect has the localised hole. It is shared by two O, which close from 2.77 to 2.58 Å and hold 40% and 30% of its orbital.", "At a charge of +1 it or the atoms near it can rearrange, but the best such structure that was found didn't come out stable: it has 9 O at 2.83 to 3.32 Å and 5 Mg at 3.11 to 3.38 Å, where Ba had 9 O at 2.64 to 3.19 Å and 5 Mg at 3.13 to 3.37 Å, and one O atom has moved 1.2 Å towards the defect's site, and two O have formed a bond of 1.56 Å.", "These energies put the crystal 35 meV per atom above its competing phases of other formulas, so it is taken as level with them, which narrows the chemical potentials' range or fixes them.", "At a charge of 0 the defect can capture an electron from the conduction-band bottom, which frees 3.27 eV. Its luminescence isn't settled, since no structure was found in which the atoms are at rest and the carrier is still tightly trapped in the same way.", "By this method a hole also traps itself in the perfect crystal, by 0.67 eV, so no more than the rest of its depth binds it to the defect.", "O₂ is taken as no richer than at 1000 K and 1 bar, and all else is at 0 K. With the Fermi level less than 2.67 eV below the conduction-band bottom its energy is below zero, so it would form until it had pushed the Fermi level back.", "Only the nearest neighbours are listed, so longer bonds may be left out. HSE06 often makes so wide a gap too narrow, by a few tenths of an eV or, in the widest, by over 2 eV, so levels may lie further from one edge or both than is given, and one just inside the true gap may be missed. The edges' error also passes into the formation energies of charged states, and of those with a shallow or localised carrier.", "With two or more holes, this defect may have a lower structure than the search found, since two O atoms can then bond, and not every pair was tried. So the values that this is likeliest to change aren't given, and the others are for the structures that were found."]}, "run_times": {"this_property": ["Our DFT code, r²SCAN single point (8 atoms, 64 k-points): 3 s on 4 vCPUs (AMD EPYC).", "Our DFT code, HSE06 single point with band energies (8 atoms, 75 k-points, bands at 3 k-points): 34 s on 16 vCPUs (Intel Xeon).", "Our DFT code, r²SCAN single point with band energies (8 atoms, 144 k-points, bands at 4 k-points): 4 s on 4 vCPUs (AMD EPYC).", "Our DFT code, r²SCAN DFPT Γ-point phonons, permittivity and Born charges with their ground state (8 atoms, 64 k-points, further k-points of its own for the field's response): 36 s on 4 vCPUs (AMD EPYC).", "pydefect, finite-size charge corrections, 17 runs: 2 to 4 s each on 4 vCPUs, summing to 39 s.", "Our DFT code, r²SCAN single point, 4 runs (64 atoms, 1 k-point): from 44 s to 58 s (charged cell) on 4 vCPUs (Intel Xeon), summing to 3.5 min.", "Our DFT code, r²SCAN single point with band energies (8 atoms, 144 k-points, bands at 18 k-points): 21 s on 4 vCPUs (Intel Xeon).", "Its runs, timed or not, include those on the perfect crystal, and any on an element, but not those behind its hull of competing phases."]}}